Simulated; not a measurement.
{"formula": "FeAl2O4", "space_group": "I4_1/amd", "property": "Raman spectrum", "method": {"name": "harmonic modes at Γ, from force constants by displacements in r²SCAN+U", "program": "The DFT code, with our own scripts for the modes and their symmetries", "known_error": "In our tests on 11 magnets with a gap, ten of them with a U, half of 62 measured Raman lines were met within 1.2%, and nine in ten within 3.8%."}, "notes": ["Only a few kinds of bond are examined in naming a mode's motion, so it may also stretch others.", "Scattering by magnons is left out.", "The remaining notes are on the crystal's structure and ground state.", "In our tests on oxides, the gap in r²SCAN with a U missed measured ones by 0.5 eV on average, and was about as often too wide as too narrow.", "r²SCAN+U can choose the wrong magnetic order, or give one to a crystal that really has none.", "With a U, an order of the d orbitals can distort a crystal far more than it really does."], "caution": "The crystal's structure or ground state is in some doubt; see the notes after the results.", "values": {"lines_allowed_by_symmetry": 10, "strongest_line_cm-1": null, "strongest_line_percent_of_area": null, "strongest_line_efficiency_1e-9_per_cm_per_sr": null, "total_efficiency_1e-9_per_cm_per_sr": null, "lines": [{"frequency_cm-1": 176, "symmetry": "Eg", "kinetic_energy_and_motion": "Fe 96%"}, {"frequency_cm-1": 216, "symmetry": "B1g", "kinetic_energy_and_motion": "Fe 88%"}, {"frequency_cm-1": 335, "symmetry": "Eg", "kinetic_energy_and_motion": "O 100%"}, {"frequency_cm-1": 405, "symmetry": "A1g", "kinetic_energy_and_motion": "O 100%"}, {"frequency_cm-1": 412, "symmetry": "B2g", "kinetic_energy_and_motion": "O 100%"}, {"frequency_cm-1": 469, "symmetry": "Eg", "kinetic_energy_and_motion": "O 97%"}, {"frequency_cm-1": 522, "symmetry": "B1g", "kinetic_energy_and_motion": "O 91%"}, {"frequency_cm-1": 650, "symmetry": "B1g", "kinetic_energy_and_motion": "O 97%"}, {"frequency_cm-1": 651, "symmetry": "Eg", "kinetic_energy_and_motion": "O 99%"}, {"frequency_cm-1": 784, "symmetry": "A1g", "kinetic_energy_and_motion": "O 100%; stretches Fe–O and Al–O"}], "optical_modes_by_where_symmetry_allows_them": {"Raman": "2A1g + 3B1g + B2g + 4Eg", "infrared": "4A2u + 6Eu", "neither Raman nor infrared": "2A1u + A2g + 2B1u + 4B2u"}}, "structure": {"origin_choice": 2, "cell": {"a": 5.716, "c": 8.294}, "sites": [["Fe", "4a", 0, 0.75, 0.125], ["Al", "8d", 0, 0, 0.5], ["O", "16h", 0, 0.0284, 0.2682]], "relaxed_in": "r²SCAN+U (U = 2.5 eV on Fe)", "starting_structure": "a calculated one from the Materials Project"}, "ground_state": {"method": "r²SCAN+U", "program": "dft", "energy_above_hull_meV_per_atom": 0, "magnetic_order": "antiferromagnetic"}, "notes_on_the_results": {"notes": ["The lines' areas aren't calculated. The DFT code gives a magnet's only in a GGA, and in PBEsol without a U this one has no gap, or almost none.", "A separate calculation of its harmonic spectrum, by frozen waves, found no imaginary mode at its own wavevectors.", "The remaining notes are on the crystal's structure and ground state.", "The crystal's relaxation began in space group Fd-3m with 14 atoms in the primitive cell, and didn't keep that symmetry.", "The lowest calculated mixture of competing phases rests on the fitted energy of Fe, with which that metal's compounds are usually off by 0.1 eV for each of its atoms, and seldom by over 0.3. Alloys and other metal-rich compounds of Fe are left out in r²SCAN+U, and one of them might lower the mixture."]}, "run_times": {"this_property": ["r²SCAN+U finite-difference Γ-point phonons with their ground state (14 atoms, 5×5×5 k-mesh, spin-polarised): 4.2 min on 16 vCPUs (AMD EPYC).", "PBEsol single point (14 atoms, 75 k-points, spin-polarised): 8 s on 4 vCPUs (AMD EPYC).", "Together these used 67 vCPU-minutes."]}}